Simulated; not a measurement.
{"formula": "C3H3AgN2", "space_group": "Pbca", "property": "refractive index and optical absorption", "method": {"name": "r²SCAN+rVV10 by independent particles, moved to HSE06's gap, without excitons, local fields, phonons or spin–orbit coupling", "program": "dft", "known_error": "In our tests on 54 crystals with direct gaps over 1.2 eV, it missed the refractive index measured below the gap by 3% on average, while Abbe numbers were about a quarter too high, and absorption near the edge was often only half the measured."}, "notes": ["Local fields would lower the index and the absorption most for light polarised perpendicular to its chains.", "The onsets share the error of HSE06's gap. In our tests on 80 compounds of Cu or Ag, HSE06 missed the measured gap by 0.35 eV on average, and was usually too narrow.", "The remaining notes are on the crystal's structure and ground state.", "The gap in r²SCAN+rVV10 is typically 20 to 30% too narrow, by our tests."], "caution": "The crystal's structure or ground state is in some doubt; see the notes after the results.", "structure": {"cell": {"a": 5.991, "b": 6.376, "c": 20.311}, "sites": [["Ag", "8c", 0.2185, 0.1746, 0.0036], ["C", "8c", 0.0218, 0.6239, 0.8076], ["C", "8c", 0.1435, 0.2213, 0.6551], ["C", "8c", 0.1894, 0.5762, 0.8527], ["N", "8c", 0.0771, 0.232, 0.5921], ["N", "8c", 0.1281, 0.6404, 0.9127], ["H", "8c", 0.0191, 0.5896, 0.7557], ["H", "8c", 0.1515, 0.0006, 0.8455], ["H", "8c", 0.1967, 0.7153, 0.1694]], "relaxed_in": "r²SCAN+rVV10", "starting_structure": "a measured one from the Crystallography Open Database"}, "values": {"refractive_index_at_long_wavelengths": 1.91, "electronic_permittivity": 3.66, "refractive_index_at_589_nm": 1.97, "refractive_index_at_589_nm_by_polarisation": {"along a": 2.04, "along b": 1.86, "along c": 2.0}, "birefringence_at_long_wavelengths": 0.163, "birefringence_at_589_nm": 0.178, "abbe_number": 22, "onset_of_direct_absorption_at_1_per_μm_eV": 3.89, "onset_above_band_gap_eV": 0.05, "onset_of_direct_absorption_at_10_per_μm_eV": 4.34, "direct_absorption_at_589_nm_per_μm": 0, "efficiency_of_an_ideal_solar_cell_0.5_μm_thick_by_direct_absorption_percent": 0.1}, "ground_state": {"method": "r²SCAN+rVV10", "program": "dft", "energy_above_hull_meV_per_atom": 303, "magnetic_order": "none"}, "notes_on_the_results": {"notes": ["Every transition is moved up by 0.87 eV, which makes the least direct gap 3.84 eV, as in HSE06. That is also its band gap.", "The transition across r²SCAN+rVV10's least direct gap, at Γ, is forbidden or nearly so: its Kane energy 2|p|²/m is under 0.01 eV. The first transition at that point whose mean Kane energy is 1 eV or more lies 0.43 eV higher.", "Some polarisation reaches 1 per μm at 3.87 eV, and at 4.72 eV all of them do, a spread of 0.85 eV. By axis, it is first reached at 3.87 eV along a, 3.88 eV along b and 4.72 eV along c.", "Up to 11 eV, the mean ε₂, smoothed by 0.1 eV, has peaks of 4.2 at 6.6 eV and 4.3 at 7.4 eV.", "The remaining notes are on the crystal's structure and ground state.", "Its volume ends 7% smaller and its cell's a ends 7% shorter than in the measured structure from which it began. The calculation leaves out thermal and zero-point expansion."]}, "run_times": {"this_property": ["HSE06 single point with band energies (72 atoms, 12 k-points, bands at 5 k-points): 34 s on 32 vCPUs (AMD EPYC).", "r²SCAN+rVV10 single point with independent-particle optics (72 atoms, 24 k-points, 12-point k-mesh for the optics, 358 bands, k·p interpolation between the k-points): 75 s on 16 vCPUs (AMD EPYC).", "r²SCAN+rVV10 single point with independent-particle optics (72 atoms, 24 k-points, 1 k-point for the optics, 103 empty bands): 36 s on 16 vCPUs (AMD EPYC).", "Together these used 48 vCPU-minutes."]}}